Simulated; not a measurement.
{"formula": "LiCd2GaSe4", "space_group": "I-4", "property": "band gap", "method": {"name": "HSE06, without phonons or spin–orbit coupling, but for the values that name the coupling", "program": "dft", "known_error": "In our tests on 150 semiconductors to which it gave 1 to 4 eV, HSE06 missed the measured gap by 0.3 eV on average, and was up to about 1 eV too narrow in ionic ones."}, "notes": ["The change that spin–orbit coupling makes to the gap is from HSE06 made self-consistent with it.", "In our tests on 16 gaps under 4 eV, HSE06 with the coupling was 0.2 eV narrower than measured on average, and it can be 1 eV narrower in an ionic crystal."], "structure": {"cell": {"a": 5.875, "c": 11.77}, "sites": [["Li", "2a", 0, 0, 0], ["Cd", "2b", 0, 0, 0.5], ["Cd", "2c", 0, 0.5, 0.25], ["Ga", "2d", 0, 0.5, 0.75], ["Se", "8g", 0.2214, 0.2573, 0.8728]], "relaxed_in": "r²SCAN+rVV10", "starting_structure": "a calculated one from the Alexandria database"}, "values": {"band_gap_eV": 2.29, "gap_type": "direct", "valence_top_at": "Γ", "conduction_bottom_at": "Γ", "least_direct_gap_eV": 2.29, "band_gap_with_spin_orbit_eV": 2.15, "least_direct_gap_with_spin_orbit_eV": 2.15}, "ground_state": {"method": "r²SCAN+rVV10", "program": "dft", "energy_above_hull_meV_per_atom": 2, "band_gap_eV": 1.78, "magnetic_order": "none"}, "run_times": {"this_property": ["HSE06 single point with band energies (8 atoms, 4×4×4 k-mesh, bands at 1 k-point): 18 s on 16 vCPUs (AMD EPYC).", "r²SCAN+SOC single point with band energies (8 atoms, 32 k-points, with a search for the band edges over many further k-points): 24 s on 16 vCPUs (Intel Xeon).", "HSE06+SOC single point (8 atoms, 4×4×4 k-mesh): 2.3 min on 16 vCPUs (Intel Xeon).", "r²SCAN single point, 2 runs (8 atoms): 13 s (4×4×4 k-mesh) and 19 s (200 k-points) on 4 vCPUs (Intel Xeon).", "r²SCAN single point with band energies, 2 runs (8 atoms, 4×4×4 k-mesh): 20 s (bands at 3 k-points) and 22 s (bands at 62 k-points) on 4 vCPUs (Intel Xeon).", "Together these used 53 vCPU-minutes."]}}